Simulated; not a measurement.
{"formula": "MgAl2B28", "space_group": "Cm", "property": "band gap", "method": {"name": "HSE06, without phonons or spin–orbit coupling, but for the values that name the coupling", "program": "dft", "known_error": "In our tests on 150 semiconductors to which it gave 1 to 4 eV, HSE06 missed the measured gap by 0.3 eV on average, and was up to about 1 eV too narrow in ionic ones."}, "notes": ["HSE06's band edges were sought on its k-mesh, at points where the ground state's bands lie at or near their edges, and where its own levels pointed to a narrower gap. So a place that symmetry doesn't fix is usually taken from those bands, and is only rough.", "Coordinates of k are in the reciprocal axes of the conventional cell."], "values": {"band_gap_eV": 1.04, "gap_type": "indirect", "valence_top_at": "near k = (0.26, 1, −0.13)", "conduction_bottom_at": "zone-boundary point k = (1, 0, −0.5)", "least_direct_gap_eV": 1.53, "least_direct_gap_at": "near k = (1.01, 0, −0.43)", "band_gap_with_spin_orbit_eV": 1.04}, "structure": {"cell": {"a": 9.918, "b": 10.233, "c": 5.872, "beta": 125.71}, "sites": [["Mg", "2a", -0.0014, 0, -0.0022], ["Al", "2a", 0.2778, 0, 0.8629], ["Al", "2a", 0.6148, 0, 0.7989], ["B", "4b", 0.0289, 0.1848, 0.6207], ["B", "4b", 0.0305, 0.1851, 0.3125], ["B", "4b", 0.0442, 0.3356, 0.4803], ["B", "4b", 0.1902, 0.3383, 0.1341], ["B", "4b", 0.2024, 0.1873, 0.298], ["B", "4b", 0.2031, 0.1881, 0.9866], ["B", "4b", 0.2441, 0.403, 0.6787], ["B", "4b", 0.3183, 0.3324, 0.5075], ["B", "4b", 0.3201, 0.3302, 0.0101], ["B", "4b", 0.3422, 0.0852, 0.2818], ["B", "4b", 0.3903, 0.417, 0.3297], ["B", "4b", 0.4104, 0.172, 0.5983], ["B", "4b", 0.4171, 0.1737, 0.1087], ["B", "4b", 0.4847, 0.0996, 0.9223]], "relaxed_in": "r²SCAN", "starting_structure": "a calculated one from the Alexandria database"}, "ground_state": {"method": "r²SCAN", "program": "dft", "energy_above_hull_meV_per_atom": 22, "band_gap_eV": 0.61, "magnetic_order": "none"}, "notes_on_the_results": {"notes": ["Spin–orbit coupling doesn't change the gap in r²SCAN on this structure, and so is taken not to change HSE06's.", "The remaining notes are on the crystal's structure and ground state.", "The crystal lies 22 meV per atom above another structure of this formula, one from the Materials Project in space group P1."]}, "run_times": {"this_property": ["HSE06 single point with band energies (31 atoms, 75 k-points, bands at 8 k-points): 34 s on 16 vCPUs (AMD EPYC).", "r²SCAN+SOC single point with band energies (31 atoms, 75 k-points, with a search for the band edges over many further k-points): 86 s on 16 vCPUs (AMD EPYC).", "Together these used 32 vCPU-minutes.", "Of these, the runs added for a study of the band edges with spin–orbit coupling (methods run: r²SCAN+SOC) used 23 vCPU-minutes.", "A calculation may also rest on runs that weren't added for it."]}}